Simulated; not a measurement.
{"formula": "K2AcPuO6", "space_group": "P2_1/c", "property": "effective masses", "method": {"name": "r²SCAN without spin–orbit coupling or phonons, as the bare bands' conductivity masses, averaged over each edge's carriers at 300 K", "program": "The DFT code and BoltzTraP2 26.3.1", "known_error": "We have no test on magnets or on bands as narrow as its electrons', whose masses depend strongly on the functional, and whose real carriers often hop as small polarons."}, "notes": ["A carrier's mass is the harmonic mean over directions.", "The distance to the next band is the least at one k-point, among the states within 0.1 eV of the edge.", "The moments are held in their order, which a real crystal may have lost at 300 K. Another order, even of nearly the same energy, can halve or double a heavy mass.", "In reality an actinide's 5f bands are much changed by spin–orbit coupling and by correlation, which are left out, so the figures for any edge that is made of them are only a rough guide.", "The remaining notes are on the crystal's structure and ground state.", "A partly filled 5f shell has several states in r²SCAN, and a calculation can end in one that is up to 0.1 eV per atom above the lowest, with another gap and another ranking of the magnetic orders.", "r²SCAN puts the filled 5f levels of plutonium too high and the empty ones too low, so the real gap may be much wider than r²SCAN's, as it was by 1.5 to 2 eV in our tests of three dioxides.", "With spin–orbit coupling a gap in r²SCAN is usually too narrow, so it needn't be nearer the real one than the gap without.", "r²SCAN can choose the wrong magnetic order, or give one to a crystal that really has none."], "caution": "The crystal's structure or ground state is in some doubt; see the notes after the results.", "values": {"electron_mass_mₑ": 20, "electron_masses_by_direction_mₑ": {"at 21° from the normal to the bc plane": 16, "along b": 17, "along [10−1]": 36}, "electron_density_of_states_mass_mₑ": 14, "effective_density_of_conduction_states_at_300_K_per_cm3": 1.4e+21, "distance_to_the_next_conduction_band_of_its_spin_eV": 0.0, "hole_mass_mₑ": 1.9, "hole_masses_by_direction_mₑ": {"at 14° from [10−1]": 1.8, "at 21° from [101]": 1.9, "along b": 2.1}, "hole_density_of_states_mass_mₑ": 2.6, "effective_density_of_valence_states_at_300_K_per_cm3": 1.1e+20, "distance_to_the_next_valence_band_of_its_spin_eV": 0.0}, "structure": {"cell": {"a": 6.232, "b": 6.235, "c": 10.784, "beta": 125.13}, "sites": [["K", "4e", 0.2537, 0.0188, 0.7504], ["Ac", "2a", 0, 0, 0], ["Pu", "2d", 0.5, 0, 0.5], ["O", "4e", 0.2181, 0.0117, 0.2765], ["O", "4e", 0.2759, 0.6942, 0.0292], ["O", "4e", 0.34, 0.2448, 0.0313]], "relaxed_in": "r²SCAN", "starting_structure": "a calculated one from the Alexandria database"}, "ground_state": {"method": "r²SCAN", "program": "dft", "energy_above_hull_meV_per_atom": 0, "magnetic_order": "antiferromagnetic"}, "notes_on_the_results": {"notes": ["The magnetic cell is twice as large as the crystal's primitive cell. That folds the bands, so the next band can be the same one, brought from another wavevector.", "The remaining notes are on the crystal's structure and ground state.", "The ground state's moments on plutonium are the spins alone, without the orbital moments that spin–orbit coupling brings. The real moments on plutonium, and their order, may be quite different, or they may vanish.", "The ground state's band edges weren't searched for again with spin–orbit coupling, so its gap with that may be too wide."]}, "run_times": {"this_property": ["r²SCAN single point with band energies, 8 runs (40 atoms, 54 k-points, spin-polarised): from 2.0 min (bands at 28 k-points) to 12 min (bands at 134 k-points) on 16 vCPUs, summing to 51 min.", "BoltzTraP2, band interpolation and Boltzmann transport (40 atoms, 62 bands, 437 irreducible k-points): 9 s on 4 vCPUs (AMD EPYC).", "Together these used 13 vCPU-hours."]}}